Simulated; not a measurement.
{"formula": "CuAl2Si2O7F2", "space_group": "Pnma", "property": "vacancy", "of": {"defect": "Al vacancy", "ends_as": "Cu on Al's site beside a vacancy of Cu", "charge": 0}, "method": {"name": "r²SCAN supercell, relaxed in a fixed cell", "program": "dft", "known_error": "In 25 pure metals the vacancy's energy was 0.3 eV from the measured one on average and up to 1.1 eV off, and five vacancies other than O's in compounds with a gap were 0.2 to 1.1 eV too low; no alloy or metallic compound was checked, and of magnetic compounds only two oxides, whose O vacancies were 0.3 and 0.9 eV too high."}, "notes": ["It is in an antiferromagnetic supercell of 112 atoms that repeats every 9.5 Å.", "In the compound the chemical potential of Al is at most its element's, and wherever it is lower, the vacancy costs less by as much.", "Only the neutral defect was calculated, though in a crystal with a gap a charged one may cost less.", "The remaining notes are on the crystal's structure and ground state.", "r²SCAN can choose the wrong magnetic order, or give one to a crystal that really has none."], "caution": "Some of these results are doubtful; see the notes after them.", "values": {"formation_energy_with_its_atom_put_in_its_element_eV": 13.04, "the_same_with_no_atom_moved_eV": 15.66, "element_as": "fcc Al (space group Fm-3m)", "change_of_net_moment_muB": null}, "structure": {"cell": {"a": 8.866, "b": 14.056, "c": 4.757}, "sites": [["Cu", "4c", 0.1449, 0.25, 0.1381], ["Al", "8d", 0.1312, 0.0498, 0.0957], ["Si", "8d", 0.0616, 0.6464, 0.4044], ["O", "4c", 0.4753, 0.25, 0.7564], ["O", "8d", 0.0134, 0.5582, 0.2001], ["O", "8d", 0.0343, 0.1438, 0.3043], ["O", "8d", 0.2425, 0.6464, 0.4666], ["F", "8d", 0.2463, 0.5316, 0.8952]], "relaxed_in": "r²SCAN", "starting_structure": "a calculated one from the Materials Project"}, "ground_state": {"method": "r²SCAN", "program": "dft", "energy_above_hull_meV_per_atom": 7, "magnetic_order": "antiferromagnetic"}, "notes_on_the_results": {"notes": ["Relaxing moves the nearest atoms: 2 F by 0.07 Å outwards on average; 4 O by 0.08 Å outwards on average. One Cu atom moves into the empty site and leaves its own, so the defect is an antisite beside a vacancy of Cu. The distances that shorten by 0.4 Å or more, to under 3.6 Å, are 1 Cu–O from 3.44 to 2.00 Å, 1 Cu–F from 3.44 to 1.91 Å, 1 Cu–F from 4.22 to 1.93 Å, 1 Cu–O from 4.50 to 2.05 Å, 1 Al–Cu from 5.00 to 2.90 Å, 1 Cu–Si from 5.76 to 3.28 Å and 5 more, which may include new bonds.", "It has a net moment of 0.80 μB. This cell's electrons don't divide between the spins in whole numbers, as a lone defect's would, so its moment is unsure. The crystal's gap in r²SCAN is 2.14 eV, and the vacancy leaves 4.0 empty states in it, about 0.4 eV above the valence band (from 0.0 to 0.7 eV in this cell), and 1.0 empty states in it, about 1.2 eV above the valence band, and 1.0 empty states in it, about 1.6 eV above the valence band. Further empty levels lie down to about 0.3 eV under the conduction band.", "Many real oxides, nitrides and halides trap a hole on one or two anions beside a cation's vacancy, and a functional without exact exchange tends to spread it. So such a vacancy's empty levels may lie much deeper in the gap, and nothing here shows that it is a shallow acceptor.", "A learned potential (PET-OMat) gave DFT its first guess, and found no other low minimum by pushing the atoms around this vacancy. Eight further starting structures for DFT had a new bond between two of the vacancy's anions, or one anion moved into the empty site. Those gave no clearly lower form. The potential also relaxed nearby atoms of other elements into the empty site. Only its lowest result was a further starting structure for DFT, with one Cu moved in from 2.8 Å away. That led to the lowest form. No run began with a new bond between the anions around the site that the Cu left, which might lower the form with the moved Cu. A form with the site still empty could persist behind a barrier, which wasn't calculated. Such a search can miss a still lower form. Also relaxed: the same site from a starting structure with an anion in the empty site, 1.21 eV higher (its largest move is F's 2.69 Å and its shortest new contact is O–O at 1.33 Å); the same site from a starting structure with an anion in the empty site, 1.25 eV higher (its largest move is F's 2.53 Å, its shortest new contact is O–O at 1.35 Å and its highest filled level lies about 0.4 eV above the valence band); the same site from its first guess, 1.30 eV higher (its largest move is O's 0.28 Å); the same site from a starting structure with bonded anions, 1.35 eV higher; the same site from a starting structure with an anion in the empty site, 3.93 eV higher; the same site from a starting structure with an anion in the empty site, 4.43 eV higher. Part of that comparison is only on the relaxation's coarser k-points.", "The remaining notes are on the crystal's structure and ground state.", "Without a U, the gap in r²SCAN of a compound with moments on an open d shell can be several times too narrow."]}, "run_times": {"this_property": ["The learned potential PET-OMat, relaxations of a supercell with a vacancy (111 atoms, 1 defect position): 3.1 min on 16 vCPUs (AMD EPYC).", "r²SCAN relaxation in a fixed cell, 9 runs (111 atoms, 8 k-points, spin-polarised): from 2.6 min (12 steps) to 7.3 min (33 steps) on 16 vCPUs (AMD EPYC), summing to 42 min.", "r²SCAN single point, 10 runs (spin-polarised): from 19 s (56 atoms, 16 k-points) to 2.3 min (111 atoms, 18 k-points) on 16 vCPUs (AMD EPYC), summing to 13 min.", "r²SCAN relaxation in a fixed cell, 3 runs (8 k-points, spin-polarised): from 95 s (112 atoms, 5 steps) to 4.4 min (111 atoms, 8 steps) on 16 vCPUs (Intel Xeon), summing to 8.8 min.", "r²SCAN single point, 4 runs (111 atoms, 8 k-points, spin-polarised): 5.2 to 11 min each on 4 vCPUs (Intel Xeon), summing to 34 min.", "r²SCAN single point (111 atoms, 18 k-points, spin-polarised): 6.8 min on 16 vCPUs (Intel Xeon).", "Together these used 22 vCPU-hours.", "Its runs, timed or not, include those on the perfect crystal, but not any shared ones behind its element's energy.", "Besides those, the learned potential PET-OMat, relaxations with an atom of another element moved into the empty site: 15 min on 16 vCPUs (Intel Xeon), for 64 vacancies at once."]}}